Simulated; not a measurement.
{"formula": "Ba2SrPt4Sn3", "space_group": "P-4m2", "property": "Bader charges", "method": {"name": "r²SCAN, with Bader's analysis of the density", "program": "our DFT code", "known_error": "In our tests on over 100 crystals, our DFT code's and VASP's mean charges of an element differed by 0.01 e in the median, and by about 0.3 e at most, in perchlorates, where our DFT code's match a calculation with all the electrons."}, "notes": ["Sites are numbered by element in the order of the structure's list, and are given only where an element's atoms differ by 0.05 e or more.", "A Bader charge is not an oxidation state: in a salt it's usually smaller, and in an alloy it also counts how the atoms share the space.", "Our own script averages the atoms' charges, and gives any maximum of the density on a bond between two like atoms of a non-metal or metalloid to those atoms.", "Electrons between the atoms, as in an electride, count as an atom's unless the density has a maximum there.", "The values leave out spin–orbit coupling."], "values": {"mean_charges_e": {"Ba": 1.32, "Sr": 1.29, "Pt": -1.23, "Sn": 0.34}, "charges_of_unlike_sites_e": {"Pt1": -1.03, "Pt2": -1.07, "Pt3": -1.41, "Sn1": -0.09, "Sn2": 0.55}, "mean_basin_volumes_Å3": {"Ba": 26.7, "Sr": 17.9, "Pt": 28.9, "Sn": 23.2}}, "structure": {"cell": {"a": 4.794, "c": 11.172}, "sites": [["Ba", "2g", 0, 0.5, 0.2675], ["Sr", "1a", 0, 0, 0], ["Pt", "1c", 0.5, 0.5, 0.5], ["Pt", "1d", 0, 0, 0.5], ["Pt", "2g", 0, 0.5, 0.8518], ["Sn", "1b", 0.5, 0.5, 0], ["Sn", "2g", 0, 0.5, 0.6125]], "relaxed_in": "r²SCAN", "starting_structure": "a calculated one from the Alexandria database"}, "ground_state": {"method": "r²SCAN", "program": "our DFT code", "energy_above_hull_meV_per_atom": 94, "magnetic_order": "none"}, "run_times": {"this_property": ["Our DFT code, r²SCAN single point with Bader charges (10 atoms, 384 k-points): 48 s on 4 vCPUs (AMD EPYC)."]}}